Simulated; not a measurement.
{"material": "amorphous Ge₀.₇B₀.₃O₁.₁₃N₀.₄₈ on 4H-SiC", "family": "amorphous insulators on GaN and silicon carbide", "design": {"channel": "4H-SiC", "host": "Ge", "guest": "B", "share": 0.3, "nitrogen": 0.3}, "what": "one cell of amorphous Ge₀.₇B₀.₃O₁.₁₃N₀.₄₈", "formula": "B14Ge33N22O54", "method": "Quenched from the melt with the learned potential PET-MAD, which also gave the vibrations, and relaxed with its cell in r²SCAN (our DFT code). The gap with vibrations is from one snapshot, so its difference from the gap at rest is noisy. A gap is at Γ. It passes over one filled level for every 20 anions, and up to as many empty ones that are spread over fewer than ten atoms. The optical permittivity is from r²SCAN in VASP.", "check_against_measurements": {"summary": "Barriers for holes were compared with 18 photoemission values from three groups, mostly of simple oxides on GaN. A change of insulator within one group's values was 0.63 eV off, against 1.03 eV for predicting no change, but among the metal oxides alone it was hardly better than predicting no change. Barriers for electrons failed the same check (1.6 eV off, no better than no change), and oxynitrides, the interface's own dipole and the other properties are unchecked.", "properties": {"barrier for holes": {"bar": "missed, with an error in a change of 0.63 eV, where 0.5 was allowed and predicting no change gives 1.03", "least_change_taken_as_resolved": "0.65 eV"}}, "failed": {"barrier for electrons": "an error in a change of 1.63 eV, against a bar of 0.50 and 1.60 for predicting no change"}}, "known_limit": "Against 12 measured cases on GaN and SiC, ten of this method's conduction edges were within about 0.8 eV, as often high as low. MgO's was about 3 eV too low, and that of an oxide of Al and Ti 1.5 eV too high. So a change in the barrier for electrons between insulators was no better than predicting none.", "caveats": ["By our own rule, a cell is partly crystallised if its cations' strongest Bragg peak is over half a perfect crystal's. Glassy ones have 0.15 to 0.4 of it, and some lie between.", "The hybrid's gaps of these glasses can miss those of real films by about 2 eV either way. Silica's is 9.9 eV against a measured 8.9 (Afanas'ev and Stesmans, 2000), and MgO's barriers on GaN are 2.3 eV for holes and 0.1 for electrons, against a measured 1.2 and 2.8 (Supardan and colleagues, 2019)."], "quench_ps": 15.0, "partly_crystallised": false, "density_g_cm3": 3.396, "optical_permittivity_zz": 2.916, "gap_ev": {"r2scan": 3.256, "hse06": 4.306, "dielectric_dependent_pbe0": 5.94, "dielectric_dependent_pbe0_with_vibrations": 5.434}, "cations": {"B": {"anions_around": 3.0, "median_bond_angstrom": 1.39}, "Ge": {"anions_around": 4.061, "median_bond_angstrom": 1.779}}, "largest_force_left_ev_angstrom": 0.05, "structure_from_learned_potential": {"lattice_angstrom": [[12.186, 0.0, 0.0], [0.0, 12.186, 0.0], [0.0, 0.0, 12.186]], "sites_fractional": [["B", 0.0832, 0.5242, 0.6124], ["Ge", 0.7346, 0.3023, 0.5348], ["O", 0.9848, 0.4985, 0.6748], ["B", 0.4756, 0.2763, 0.8402], ["N", 0.5592, 0.2856, 0.7546], ["N", 0.146, 0.491, 0.8586], ["N", 0.072, 0.1914, 0.5833], ["Ge", 0.169, 0.5879, 0.9715], ["Ge", 0.4359, 0.0191, 0.6159], ["N", 0.6505, 0.1806, 0.5588], ["Ge", 0.0095, 0.4484, 0.8174], ["N", 0.9082, 0.5131, 0.9055], ["B", 0.9778, 0.6802, 0.479], ["N", 0.2797, 0.8949, 0.8894], ["N", 0.1103, 0.9971, 0.2699], ["N", 0.5634, 0.1903, 0.3191], ["Ge", 0.8624, 0.3163, 0.3274], ["Ge", 0.3513, 0.7587, 0.8718], ["N", 0.4417, 0.2834, 0.1281], ["Ge", 0.4285, 0.7697, 0.6176], ["O", 0.0292, 0.9097, 0.6938], ["O", 0.3595, 0.512, 0.2193], ["O", 0.1395, 0.2294, 0.2708], ["O", 0.9325, 0.6567, 0.3815], ["Ge", 0.4065, 0.5643, 0.6735], ["Ge", 0.7448, 0.4674, 0.1691], ["O", 0.3983, 0.0694, 0.9956], ["O", 0.478, 0.644, 0.1436], ["B", 0.394, 0.3669, 0.4555], ["O", 0.6151, 0.4175, 0.2096], ["O", 0.8359, 0.9311, 0.0646], ["B", 0.8043, 0.0754, 0.8419], ["Ge", 0.8517, 0.0726, 0.0742], ["O", 0.4577, 0.4703, 0.0555], ["O", 0.3635, 0.8965, 0.6169], ["Ge", 0.9505, 0.1443, 0.5008], ["O", 0.8439, 0.3629, 0.1919], ["N", 0.008, 0.3057, 0.7676], ["Ge", 0.1148, 0.1989, 0.7318], ["Ge", 0.9889, 0.3269, 0.6184], ["O", 0.2947, 0.6513, 0.951], ["O", 0.0681, 0.6892, 0.9587], ["O", 0.1697, 0.0459, 0.0376], ["Ge", 0.1591, 0.9808, 0.9086], ["O", 0.3449, 0.1251, 0.6426], ["B", 0.4335, 0.5398, 0.1388], ["O", 0.3188, 0.106, 0.2168], ["Ge", 0.2275, 0.5658, 0.2255], ["O", 0.7669, 0.585, 0.2455], ["O", 0.6481, 0.7956, 0.0999], ["N", 0.7337, 0.4966, 0.0262], ["N", 0.7074, 0.7079, 0.4461], ["O", 0.4932, 0.3916, 0.4129], ["Ge", 0.4337, 0.1422, 0.1162], ["O", 0.149, 0.09, 0.8143], ["B", 0.3317, 0.2019, 0.7229], ["O", 0.1663, 0.4724, 0.3189], ["O", 0.8428, 0.1173, 0.9391], ["O", 0.0295, 0.9195, 0.9173], ["Ge", 0.7969, 0.6894, 0.3366], ["B", 0.4575, 0.357, 0.0417], ["Ge", 0.2585, 0.179, 0.3375], ["O", 0.9578, 0.7666, 0.5439], ["Ge", 0.2353, 0.3229, 0.5582], ["N", 0.2411, 0.2782, 0.7016], ["Ge", 0.0033, 0.9038, 0.5529], ["B", 0.1736, 0.972, 0.3827], ["O", 0.1748, 0.561, 0.6699], ["O", 0.7503, 0.1332, 0.1569], ["O", 0.8954, 0.7516, 0.8218], ["O", 0.8312, 0.9746, 0.799], ["N", 0.9315, 0.1797, 0.3527], ["O", 0.482, 0.0311, 0.4819], ["O", 0.536, 0.0402, 0.1495], ["N", 0.873, 0.2603, 0.558], ["O", 0.3128, 0.8978, 0.1306], ["N", 0.6997, 0.4787, 0.8497], ["O", 0.8179, 0.8064, 0.2551], ["O", 0.5429, 0.036, 0.7118], ["O", 0.6746, 0.0146, 0.356], ["O", 0.8549, 0.7003, 0.0468], ["Ge", 0.0342, 0.1281, 0.2542], ["N", 0.7285, 0.3401, 0.3927], ["Ge", 0.6282, 0.4187, 0.7365], ["Ge", 0.9303, 0.6636, 0.932], ["Ge", 0.3777, 0.9278, 0.0027], ["O", 0.0546, 0.5947, 0.5099], ["O", 0.9732, 0.1278, 0.1241], ["Ge", 0.5928, 0.3353, 0.3234], ["Ge", 0.0649, 0.4746, 0.4129], ["O", 0.9363, 0.4278, 0.3863], ["O", 0.5672, 0.8, 0.5745], ["O", 0.4871, 0.3326, 0.9331], ["O", 0.3532, 0.4202, 0.5498], ["O", 0.1624, 0.5299, 0.1009], ["O", 0.1115, 0.915, 0.4655], ["O", 0.5856, 0.6213, 0.9407], ["O", 0.7242, 0.4059, 0.6312], ["O", 0.2262, 0.0692, 0.4233], ["B", 0.6522, 0.5339, 0.9459], ["Ge", 0.7891, 0.8065, 0.1157], ["O", 0.388, 0.2085, 0.8185], ["N", 0.1058, 0.4103, 0.5461], ["Ge", 0.9441, 0.8866, 0.808], ["N", 0.4629, 0.8133, 0.9614], ["B", 0.6361, 0.7526, 0.5078], ["O", 0.5382, 0.5148, 0.6811], ["Ge", 0.544, 0.7181, 0.0398], ["B", 0.2387, 0.7916, 0.3106], ["Ge", 0.6203, 0.1582, 0.7044], ["B", 0.7937, 0.4804, 0.9238], ["N", 0.2072, 0.6984, 0.2738], ["N", 0.405, 0.7034, 0.747], ["O", 0.7384, 0.1437, 0.7828], ["O", 0.9074, 0.008, 0.5217], ["O", 0.3966, 0.6451, 0.5482], ["B", 0.216, 0.5119, 0.7641], ["N", 0.3116, 0.2817, 0.4305], ["Ge", 0.6393, 0.0886, 0.2347], ["O", 0.2606, 0.8887, 0.3471], ["Ge", 0.5965, 0.1062, 0.4419], ["Ge", 0.2171, 0.9987, 0.1653], ["O", 0.3247, 0.4905, 0.7675]]}, "structure_after_r2scan": {"lattice_angstrom": [[12.501, 0.104, 0.067], [0.104, 11.939, -0.052], [0.067, -0.052, 12.192]], "sites_fractional": [["B", 0.0793, 0.5207, 0.6037], ["Ge", 0.7355, 0.3033, 0.5359], ["O", 0.9842, 0.4933, 0.668], ["B", 0.4765, 0.2815, 0.8438], ["N", 0.5618, 0.2839, 0.7601], ["N", 0.1375, 0.5008, 0.8497], ["N", 0.0623, 0.1807, 0.5829], ["Ge", 0.167, 0.5842, 0.9718], ["Ge", 0.4456, 0.0233, 0.6202], ["N", 0.6574, 0.1773, 0.5617], ["Ge", 0.0077, 0.4464, 0.8137], ["N", 0.906, 0.5094, 0.9027], ["B", 0.9736, 0.6779, 0.4737], ["N", 0.2846, 0.8973, 0.8923], ["N", 0.1144, 0.9974, 0.2678], ["N", 0.5696, 0.188, 0.3229], ["Ge", 0.859, 0.3122, 0.3276], ["Ge", 0.3518, 0.7567, 0.8751], ["N", 0.4454, 0.2882, 0.1357], ["Ge", 0.4318, 0.7706, 0.6216], ["O", 0.0332, 0.9096, 0.6923], ["O", 0.3604, 0.5244, 0.226], ["O", 0.1325, 0.232, 0.2774], ["O", 0.926, 0.6586, 0.3779], ["Ge", 0.4023, 0.5612, 0.6714], ["Ge", 0.7447, 0.4644, 0.1686], ["O", 0.4007, 0.074, 0.9976], ["O", 0.4837, 0.651, 0.1523], ["B", 0.3956, 0.368, 0.4526], ["O", 0.6169, 0.4197, 0.2114], ["O", 0.8437, 0.9261, 0.0588], ["B", 0.809, 0.076, 0.8444], ["Ge", 0.8527, 0.0709, 0.0751], ["O", 0.4572, 0.4769, 0.0608], ["O", 0.3705, 0.9026, 0.6242], ["Ge", 0.944, 0.1394, 0.5028], ["O", 0.8398, 0.3547, 0.1911], ["N", 0.0094, 0.3012, 0.7648], ["Ge", 0.115, 0.193, 0.7241], ["Ge", 0.9888, 0.3241, 0.616], ["O", 0.2866, 0.6534, 0.9519], ["O", 0.0597, 0.6805, 0.9855], ["O", 0.1718, 0.0536, 0.036], ["Ge", 0.1652, 0.9835, 0.9078], ["O", 0.3641, 0.14, 0.6417], ["B", 0.4349, 0.5481, 0.1459], ["O", 0.3146, 0.1139, 0.2132], ["Ge", 0.2258, 0.563, 0.22], ["O", 0.7659, 0.5869, 0.2417], ["O", 0.6466, 0.8068, 0.0987], ["N", 0.7348, 0.4856, 0.0246], ["N", 0.7072, 0.7064, 0.448], ["O", 0.4938, 0.3912, 0.414], ["Ge", 0.435, 0.1453, 0.1202], ["O", 0.1631, 0.091, 0.8103], ["B", 0.3326, 0.2141, 0.7216], ["O", 0.1685, 0.4688, 0.3155], ["O", 0.8441, 0.1204, 0.9417], ["O", 0.0394, 0.9223, 0.9158], ["Ge", 0.7935, 0.6919, 0.3358], ["B", 0.4604, 0.3612, 0.0479], ["Ge", 0.2544, 0.1825, 0.3361], ["O", 0.9586, 0.7642, 0.5432], ["Ge", 0.2382, 0.3296, 0.554], ["N", 0.235, 0.2767, 0.6924], ["Ge", 0.0011, 0.9031, 0.5532], ["B", 0.1729, 0.9717, 0.382], ["O", 0.1686, 0.5592, 0.6586], ["O", 0.7459, 0.1236, 0.1557], ["O", 0.9129, 0.7482, 0.8234], ["O", 0.8413, 0.9744, 0.8011], ["N", 0.9284, 0.1736, 0.3542], ["O", 0.4924, 0.0278, 0.4863], ["O", 0.5319, 0.0377, 0.154], ["N", 0.8724, 0.2645, 0.556], ["O", 0.3133, 0.9009, 0.132], ["N", 0.7022, 0.4814, 0.8477], ["O", 0.8128, 0.8095, 0.2526], ["O", 0.549, 0.0337, 0.717], ["O", 0.6754, 0.0063, 0.355], ["O", 0.839, 0.6939, 0.0398], ["Ge", 0.0323, 0.1265, 0.2561], ["N", 0.7283, 0.3412, 0.3937], ["Ge", 0.6269, 0.4197, 0.7401], ["Ge", 0.9309, 0.6597, 0.9374], ["Ge", 0.3787, 0.9302, 0.0047], ["O", 0.0487, 0.5895, 0.5002], ["O", 0.9697, 0.1269, 0.1272], ["Ge", 0.5952, 0.3357, 0.3246], ["Ge", 0.0641, 0.4656, 0.4042], ["O", 0.9378, 0.4248, 0.3764], ["O", 0.5674, 0.7986, 0.5788], ["O", 0.4928, 0.332, 0.9405], ["O", 0.3551, 0.4231, 0.5497], ["O", 0.1765, 0.5119, 0.0943], ["O", 0.1038, 0.9252, 0.4644], ["O", 0.5911, 0.6221, 0.9478], ["O", 0.7174, 0.4101, 0.6305], ["O", 0.2289, 0.0688, 0.4206], ["B", 0.6561, 0.5319, 0.9485], ["Ge", 0.7852, 0.8071, 0.1134], ["O", 0.3808, 0.2334, 0.8186], ["N", 0.1044, 0.4042, 0.538], ["Ge", 0.9542, 0.8868, 0.8098], ["N", 0.4605, 0.8105, 0.9648], ["B", 0.6353, 0.752, 0.5095], ["O", 0.5308, 0.5124, 0.6906], ["Ge", 0.5466, 0.722, 0.045], ["B", 0.2261, 0.7861, 0.3063], ["Ge", 0.6259, 0.1559, 0.7078], ["B", 0.7942, 0.477, 0.9208], ["N", 0.1878, 0.6989, 0.2583], ["N", 0.4023, 0.7021, 0.748], ["O", 0.7409, 0.1422, 0.7858], ["O", 0.8991, 0.0025, 0.5256], ["O", 0.3999, 0.6464, 0.5484], ["B", 0.2078, 0.5168, 0.7561], ["N", 0.3119, 0.2866, 0.4256], ["Ge", 0.6375, 0.0815, 0.235], ["O", 0.2531, 0.8794, 0.3515], ["Ge", 0.6033, 0.1028, 0.4444], ["Ge", 0.2173, 0.0042, 0.1623], ["O", 0.3139, 0.4954, 0.7629]]}, "run_times": ["r²SCAN and HSE06 on the channel's crystal in our DFT code (8 atoms): 8 s on 16 vCPUs (Intel Xeon).", "melt, quench and vibrations of the glass with PET-MAD, 6 runs (123 atoms): 2,557 to 3,940 s each on 4 vCPUs (AMD EPYC).", "r²SCAN relaxation of the glass in our DFT code, 6 runs (123 atoms): 211 to 598 s each on 16 vCPUs (Intel Xeon).", "levels of the glass in our DFT code, once with HSE06 and twice with dielectric-dependent PBE0, 6 runs (123 atoms): 546 to 910 s each on 16 vCPUs (Intel Xeon).", "melt and quench of the insulator on the channel with PET-MAD, 10 runs (301 atoms): 1,029 to 2,739 s each on 16 vCPUs (AMD EPYC, Intel Xeon).", "r²SCAN relaxation of the stack in our DFT code, 10 runs (397 atoms): 210 to 754 s each on 16 vCPUs (Intel Xeon)."]}